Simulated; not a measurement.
{"formula": "Na5AgO4", "space_group": "C2/m", "property": "band gap", "method": {"name": "HSE06, without phonons or spin–orbit coupling, but for the values that name the coupling", "program": "dft", "known_error": "In our one test on a compound with trivalent Cu, Ag or Au, the mixed-valent AgO, HSE06's gap was a few tenths of an eV narrower than the measured one, though it often overstates other metals' gaps between d levels."}, "notes": ["If this gap lies between the filled and the empty d levels of Ag, excitations within that shell can absorb light far below it.", "HSE06's band edges were sought on its k-mesh, at points where the ground state's bands lie at or near their edges, and where its own levels pointed to a narrower gap. So a place that symmetry doesn't fix is usually taken from those bands, and is only rough.", "Coordinates of k are in the reciprocal axes of the conventional cell."], "structure": {"cell": {"a": 5.475, "b": 10.263, "c": 5.478, "beta": 108.43}, "sites": [["Na", "2a", 0, 0, 0], ["Na", "4g", 0, 0.295, 0], ["Na", "4h", 0, 0.1913, 0.5], ["Ag", "2d", 0, 0.5, 0.5], ["O", "8j", 0.2225, 0.3607, 0.7325]], "relaxed_in": "r²SCAN", "starting_structure": "a calculated one, made by putting other elements into a structure from the Materials Project or the Crystallography Open Database and relaxing it with the learned potential PET-OMat"}, "values": {"band_gap_eV": 2.78, "gap_type": "indirect", "valence_top_at": "near k = (0.4, 1, −0.4)", "conduction_bottom_at": "zone-boundary point k = (0, 1, 0.5)", "least_direct_gap_eV": 2.84, "least_direct_gap_at": "zone-boundary point k = (0, 1, 0.5)", "band_gap_with_spin_orbit_eV": 2.78}, "ground_state": {"method": "r²SCAN", "program": "dft", "energy_above_hull_meV_per_atom": 0, "band_gap_eV": 1.61, "magnetic_order": "none"}, "notes_on_the_results": {"notes": ["Spin–orbit coupling doesn't change the gap in r²SCAN on this structure, and so is taken not to change HSE06's.", "In hindsight, the test on AgO probably shows no error of HSE06's."]}, "run_times": {"this_property": ["HSE06 single point with band energies (10 atoms, 80 k-points, bands at 5 k-points): 16 s on 16 vCPUs (AMD EPYC).", "r²SCAN+SOC single point with band energies (10 atoms, 80 k-points, with a search for the band edges over many further k-points): 5 s on 16 vCPUs (AMD EPYC).", "Together these used 5.6 vCPU-minutes.", "Of these, the runs added for a study of the band edges with spin–orbit coupling (methods run: r²SCAN+SOC) used 80 vCPU-seconds.", "A calculation may also rest on runs that weren't added for it."]}}